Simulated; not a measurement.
{"formula": "Y5Ir4Ge10", "space_group": "P4/mbm", "property": "Bader charges", "method": {"name": "r²SCAN, with Bader's analysis of the density", "program": "our DFT code", "known_error": "In our tests on over 100 crystals, our DFT code's and VASP's mean charges of an element differed by 0.01 e in the median, and by about 0.3 e at most, in perchlorates, where our DFT code's match a calculation with all the electrons."}, "notes": ["Sites are numbered by element in the order of the structure's list, and are given only where an element's atoms differ by 0.05 e or more.", "A Bader charge is not an oxidation state: in a salt it's usually smaller, and in an alloy it also counts how the atoms share the space.", "Our own script averages the atoms' charges, and gives any maximum of the density on a bond between two like atoms of a non-metal or metalloid to those atoms.", "Electrons between the atoms, as in an electride, count as an atom's unless the density has a maximum there.", "The values leave out spin–orbit coupling."], "values": {"mean_charges_e": {"Y": 1.72, "Ir": -1.38, "Ge": -0.31}, "charges_of_unlike_sites_e": {"Y1": 1.73, "Y2": 1.76, "Y3": 1.68, "Ge1": -0.66, "Ge2": -0.32, "Ge3": -0.13}, "mean_basin_volumes_Å3": {"Y": 15.3, "Ir": 23.1, "Ge": 19.5}}, "structure": {"cell": {"a": 12.965, "c": 4.327}, "sites": [["Y", "2a", 0, 0, 0], ["Y", "4h", 0.1147, 0.6147, 0.5], ["Y", "4h", 0.3261, 0.8261, 0.5], ["Ir", "8i", 0.0201, 0.2451, 0], ["Ge", "4g", 0.4326, 0.9326, 0], ["Ge", "8i", 0.1635, 0.7994, 0], ["Ge", "8j", 0.0052, 0.1566, 0.5]], "relaxed_in": "r²SCAN", "starting_structure": "a calculated one from the Materials Project"}, "ground_state": {"method": "r²SCAN", "program": "our DFT code", "energy_above_hull_meV_per_atom": 4, "magnetic_order": "none"}, "run_times": {"this_property": ["Our DFT code, r²SCAN single point with Bader charges (38 atoms, 126 k-points): 66 s on 16 vCPUs (AMD EPYC)."]}}